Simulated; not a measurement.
{"step": "H2* → 2 H*", "covered_by": "C6H6*, 2 in the cell, or 1.1 a nm²", "abbreviations": {"C6H6": "benzene, C6H6"}, "face": "Mo(110)", "about": "Part of a network of reactions for the thermal atomic layer deposition of Mo on itself. The slab was cut from the crystal at rev-vdW-DF2's lattice (a = 3.149 Å), and is 6.7 Å thick, with its lowest 50% of atoms held. In rev-vdW-DF2's tests of this slab with Cl, CO and an adatom, a finer k-mesh than the energies' moved an energy of adsorption by up to 0.03 eV (1.5%), a wider cell (where the site was the same) by 0.02 eV (0.8%), and more held layers by 0.02 eV (0.9%), where the percentages are of those energies' mean size. ", "method": "Plane-wave PAW DFT in our DFT code. rev-vdW-DF2 made the structures and vibrations, from starts that learned potentials proposed, and r²SCAN+rVV10, optB88-vdW and RPBE are single points on those structures. optB88-vdW is close kin to rev-vdW-DF2, so their agreement shows little. RPBE has no dispersion, so it binds large fragments too weakly, to the slab and to each other. A star marks what is adsorbed. Energies are electronic, with no zero-point energy unless they say so. PET-MAD ran with D3 dispersion. The slab is Mo100, with its lowest 50 atoms held, in a cell of 1.75 nm² by 22.5 Å, with a dipole correction. Its k-mesh is 2×2 shifted for structures and 3×3 for energies, which are extrapolated from a Gaussian smearing of 0.2 eV. Each energy had a search for lower electronic states. rev-vdW-DF2's also tested for a magnet, and the other methods have spin only where it found one. In a bond or a structure the slab's atoms are marked (s) and the layer's (l), and z is from the slab's highest atom under the layer alone. Atoms count as bonded within 1.22 times the sum of their covalent radii plus 0.1 Å, and hollows of different stacking aren't told apart. Wavenumbers are with the slab held still, so by the reduced mass the stretch of a bond to one of its atoms is too low, by up to about half where that atom is much the lighter. The layer is held still too, so the stretch of a heavy atom's bond to one of its light atoms can be several times too low. The layer's copies are spectators, and whatever the equation names is added to them. Every structure has that same count, which stay whole on the slab but are arranged anew, and its energy is taken against the layer alone, as its own search arranged it, which needn't be the lowest way. What is added can squeeze the spectators into the rest of a small cell, which can cost more than on a wide face at this coverage. Only a metal atom that is added, bare or in a complex, may bond to spectators, and not if one of its ligands is their like. Any other bond to one counts as another species, and so as another step. Whether such a layer would form, or last at a process's temperature, isn't tested here. Each reactant and product is at its lowest found, in a cell of its own with the whole layer. But H2* was sought by landing the free molecule, so a lower form may lie behind a barrier. A path may pass through such a form, and the values still count from the given one.", "the_layer_alone_in_rev-vdW-DF2": {"copies_by_their_bonds": {"C to 1 Mo (×3); C to 2 Mo (×2); C to 3 Mo": 2}}, "search": "The learned potential PET-MAD began 18 scans and 40 guesses with the bonds half made, tried tops in 112 further arrangements of the spectators, and refined the lowest. DFT tried 3 of its lowest paths, and a lower one may exist. Moves between sites, of the spectators too, are taken to be faster than the step.", "known_errors": ["Against 15 barriers of small molecules on Ru, Rh, Ir and NiAl, derived from measurements (three are those of functionals that match molecular beams, one of them RPBE), the mean absolute error was 0.41 eV (46% of the mean size) in rev-vdW-DF2, 0.50 (55%) in r²SCAN+rVV10, 0.35 (39%) in optB88-vdW and 0.16 (18%) in RPBE. On average rev-vdW-DF2 put the 7 from the gas 0.56 eV (77%) too low, the 5 splittings on the surface 0.29 eV (31%) too low and the 3 recombinations 0.28 eV (22%) too high. In rev-vdW-DF2, 29 differences between them of over 0.2 eV (0.87 on average) were 58% off, and 86% had the right sign. So rev-vdW-DF2 missed our pass mark (0.2 eV and 25%, with differences under 50% off and 85% right in sign). RPBE met it. Trends between faces are barely tested. No measured case had a halogen, a precursor or a large ligand, or was on Mo or a silicide.", "That check is of clean faces. Among spectators only two values were checked, water's binding among O on Ru and CO's barrier to burning among O on Rh (with 0.44 of a layer, against the measured 0.5), and the mean absolute error was 0.18 eV (20% of the mean size) in rev-vdW-DF2, 0.33 (37%) in r²SCAN+rVV10, 0.18 (21%) in optB88-vdW and 0.27 (30%) in RPBE. These are too few for a pass.", "A lower arrangement may exist. A fragment that is no step's reactant has seldom had such a start.", "Of 161 random states and tops on covered faces, a search twice as long from another seed found one lower by over 0.1 eV for 29 (18%), by 1.12 eV at most, and only a higher one for 25. It found one for 1 of the 2 that had none.", "In 14 random cases with no spin in the narrower cells, VASP's r²SCAN+rVV10 gave the saddles' heights over their two ends within 0.008 eV of this program's on average (1.0% of their mean size), and 0.04 eV at worst."], "outcome": "The top is a saddle that was converged on DFT's forces, with a negative curvature along its mode. DFT relaxations from its two sides gave the structures before and after it. Those could stop at 0.05 eV/Å, so either may be a shelf and no true minimum.", "top_above_the_reactants_eV": {"covered": {"rev-vdW-DF2": 0.09, "r²SCAN+rVV10": 0.07, "optB88-vdW": 0.1, "RPBE": 0.07, "range": "0.03 eV, of values near zero (0.03 eV without RPBE)"}, "clean": {"rev-vdW-DF2": 0.07, "r²SCAN+rVV10": 0.05, "optB88-vdW": 0.09, "RPBE": 0.07}}, "top_above_the_free_molecule_eV": {"covered": {"rev-vdW-DF2": -0.31, "r²SCAN+rVV10": -0.41, "optB88-vdW": -0.25, "RPBE": -0.12, "range": "0.29 eV, 106% of their mean size (0.16 eV without RPBE)", "signs": "agree"}, "clean": {"rev-vdW-DF2": -0.33, "r²SCAN+rVV10": -0.45, "optB88-vdW": -0.27, "RPBE": -0.14}}, "top_above_the_products_eV": {"covered": {"rev-vdW-DF2": 1.15, "r²SCAN+rVV10": 1.25, "optB88-vdW": 1.14, "RPBE": 1.06, "range": "0.19 eV, 17% of their mean size (0.11 eV without RPBE)"}, "clean": {"rev-vdW-DF2": 1.08, "r²SCAN+rVV10": 1.18, "optB88-vdW": 1.08, "RPBE": 1.02}}, "reaction_energy_eV": {"covered": {"rev-vdW-DF2": -1.06, "r²SCAN+rVV10": -1.18, "optB88-vdW": -1.04, "RPBE": -0.99, "range": "0.19 eV, 18% of their mean size (0.14 eV without RPBE)", "signs": "agree"}, "clean": {"rev-vdW-DF2": -1.01, "r²SCAN+rVV10": -1.13, "optB88-vdW": -0.99, "RPBE": -0.95}}, "rise_of_the_top_from_the_clean_face_eV": {"rev-vdW-DF2": 0.02, "r²SCAN+rVV10": 0.04, "optB88-vdW": 0.01, "RPBE": 0.02, "range": "0.03 eV, of values near zero (0.03 eV without RPBE)", "signs": "too near zero to tell"}, "entrance": "PET-MAD pressed the molecule through the layer onto the slab and lifted it off in several ways, and DFT relaxed only the highest point of the lowest one or two, with the height of its centre held and springs that keep its bonds from stretching far, which can raise it. A point whose layer then moved by over 0.8 Å is passed over, so the easiest way in may be lower. It lay 4.4 Å from the slab, and at -0.05 eV against the free molecule in rev-vdW-DF2. So no clear barrier over the gas was seen, but the potential may hide one further in.", "rates": {"about": "By transition-state theory, at kT/h over the highest in free energy of the top and the two sides, with no tunnelling, diffusion or count of equivalent paths. Where two fragments meet, a constant is per site, and is to be multiplied by both coverages. The adsorbate's atoms vibrate harmonically on a rigid slab, with imaginary modes and those under 50 cm⁻¹ raised to that, which understates the entropy of what is loosely bound. They leave out the layer's own vibrations and the entropy of its arrangements.", "°C": [200, 300, 400], "forward": {"rev-vdW-DF2_zero_point_change_to_the_top_eV": -0.09, "rev-vdW-DF2_prefactor_over_the_top_at_300_°C_per_s": "1.5e+13", "log10_rate_constant_per_s": {"rev-vdW-DF2": [13.0, 13.1, 13.1], "r²SCAN+rVV10": [13.0, 13.1, 13.1], "optB88-vdW": [13.0, 13.1, 13.1], "RPBE": [13.0, 13.1, 13.1], "range": [0.0, 0.0, 0.0], "range_without_RPBE": [0.0, 0.0, 0.0]}}, "backward": {"rev-vdW-DF2_zero_point_change_to_the_top_eV": -0.08, "rev-vdW-DF2_prefactor_over_the_top_at_300_°C_per_s": "9.5e+13", "log10_rate_constant_per_s": {"rev-vdW-DF2": [2.3, 4.4, 6.0], "r²SCAN+rVV10": [1.0, 3.4, 5.1], "optB88-vdW": [2.5, 4.7, 6.2], "RPBE": [3.0, 5.1, 6.5], "range": [2.0, 1.7, 1.4], "range_without_RPBE": [1.5, 1.3, 1.1]}}, "from_the_gas": {"about": "Of an ideal gas that is trapped at every collision, and then either leaves or takes this step, on 15 sites a nm². It assumes a free way to where the path begins, which may be a ready hole in the layer, so the real chance may be orders of magnitude lower.", "collisions_per_site_and_s_at_10_Pa": [57000.0, 52000.0, 48000.0], "log10_chance_per_collision_if_the_way_in_is_free": {"rev-vdW-DF2": [0.0, 0.0, 0.0], "r²SCAN+rVV10": [0.0, 0.0, 0.0], "optB88-vdW": [0.0, 0.0, 0.0], "RPBE": [-0.2, -0.2, -0.3], "range": [0.2, 0.2, 0.3], "range_without_RPBE": [0.0, 0.0, 0.0]}}}, "in_rev-vdW-DF2": {"apart": {"H2*": "H to 1 Mo (×2)", "H*": "H to 3 Mo"}, "along_the_path": {"before": {"eV_against_the_top_on_the_structures_mesh": -0.05, "parting_H1–H2_Å": 0.87, "bonded": "H to 1 Mo (×2)"}, "top": {"eV_against_the_top_on_the_structures_mesh": 0.0, "parting_H1–H2_Å": 1.04, "bonded": "H to 1 Mo (×2)"}, "after": {"eV_against_the_top_on_the_structures_mesh": -1.03, "parting_H1–H2_Å": 2.89, "bonded": "H to 2 Mo; H to 3 Mo"}}, "at_the_top": {"bonds_to_the_slab_Å": {"H1–Mo(s)": [1.82], "H2–Mo(s)": [1.82]}, "bader_charge_e": -0.33, "bader_charges_e": {"H1": -0.16, "H2": -0.17}, "work_function_eV": {"the_layer_alone": 4.02, "with_it": 3.98}, "wavenumbers_cm-1": "720i 71 362 405 1626 1686", "to_the_nearest_spectators_Å": ["H1–H(l) 4.14", "H2–H(l) 4.30"], "structure_Å": "H1 0.00 0.00 1.61; H2 -0.77 0.69 1.68; Mo(s) -0.18 0.76 -0.04; H(l) 1.04 -3.87 2.66; H(l) -4.95 0.36 2.66"}}, "notes": ["Some of the clean face's values are from a cell of another width."], "doubts": ["Some of these results are doubtful; see the notes after them."], "notes_on_the_results": {"doubts": ["On PET-MAD 17 of 40 starts of H2* on the clean face broke up, so it may split as it lands. Its state is only the lowest that stayed whole."]}, "run_times": ["a search for a fragment's layers with the learned potential PET-MAD (172 atoms): 2,164 s on 16 vCPUs (Intel Xeon).", "anneals by molecular dynamics, and relaxations with a learned potential, and not DFT (124 atoms): 101 s on one shared H100.", "relaxations with a learned potential, and not DFT (124 atoms): 2 s on one shared H100.", "rev-vdW-DF2 relaxation of a slab in our DFT code, 4 runs (124 atoms): 256 to 274 s each on 16 vCPUs (AMD EPYC).", "rev-vdW-DF2 single point on a slab in our DFT code, with a search for lower electronic states, 4 runs (124 to 126 atoms): 50 to 1,454 s each on 16 vCPUs (AMD EPYC, Intel Xeon).", "a search for a fragment's poses with the learned potential PET-MAD (102 atoms): 205 s on 16 vCPUs (AMD EPYC).", "a search for a step's saddles with the learned potential PET-MAD, 2 runs (102 to 126 atoms): 354 to 1,692 s each on 16 vCPUs (AMD EPYC, Intel Xeon).", "a search for a fragment's poses among spectators with the learned potential PET-MAD (126 atoms): 584 s on 16 vCPUs (AMD EPYC).", "rev-vdW-DF2 search for a saddle and its ends in our DFT code, with the learned potential PET-MAD choosing the steps (126 atoms): 3,920 s on 16 vCPUs (Intel Xeon).", "r²SCAN+rVV10 single point on a slab in our DFT code, with a search for lower electronic states, 2 runs (124 to 126 atoms): 236 to 306 s each on 16 vCPUs (AMD EPYC).", "optB88-vdW single point on a slab in our DFT code, with a search for lower electronic states, 2 runs (124 to 126 atoms): 100 to 106 s each on 16 vCPUs (AMD EPYC).", "RPBE single point on a slab in our DFT code, with a search for lower electronic states, 2 runs (124 to 126 atoms): 72 to 116 s each on 16 vCPUs (AMD EPYC, Intel Xeon).", "rev-vdW-DF2 force constants of an adsorbate by finite differences in our DFT code (126 atoms): 394 s on 16 vCPUs (AMD EPYC)."]}